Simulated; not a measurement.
{"title": "HCl replacing OH on (*O)₃Ge(OH), on α-cristobalite SiO₂(101) with 4.9 single silanols per nm²", "sort": "exchange of an end group", "process": "chemical etching, by neutral molecules or atoms in a vacuum, with no ions, light or solvent", "equation": "(*O)₃Ge(OH) + HCl(g) → (*O)₃GeCl + H₂O(g)", "notation": "A star marks an atom that is bound to the rest of the solid, a dot a dangling bond, and (g) one molecule or atom in the gas.", "surface": "α-cristobalite SiO₂(101) with 4.9 single silanols per nm². Ge took the place of the reacting Si atom.", "molecules": ["HCl, hydrogen chloride"], "series": [{"series": "A molecule breaks one of a surface atom's bonds (the proton's relay: none; the surface: α-cristobalite SiO₂(101) with 4.9 single silanols per nm²; the site: 1; the bond: to OH; the atom's end groups: (OH); the atom's bonds to the solid: 3; the reacting element: Ge)", "what_changes": "the etchant", "here": "HCl"}, {"series": "A molecule breaks one of a surface atom's bonds (the etchant: HCl; the proton's relay: none; the surface: α-cristobalite SiO₂(101) with 4.9 single silanols per nm²; the site: 1; the bond: to OH; the atom's end groups: (OH); the atom's bonds to the solid: 3)", "what_changes": "the reacting element", "here": "Ge"}], "method": {"slab": "The slab was cut from the bulk crystal, with two sheets of tetrahedra. Its lowest layers are held at the bulk's places, and their cut bonds are capped with H. Its top was annealed with the learned potential PET-MAD-S 1.6, and r²SCAN+rVV10 then chose among several forms. For this record DFT relaxed all but the 40 held atoms of the slab's 112 (GeSi₃₁H₁₆O₆₄), in a periodic cell of 12.86 by 12.86 Å at 99° (1.63 nm²) that is 25 Å high. The cell's sides and the held atoms' places were set beforehand, with our DFT code, another plane-wave PAW code.", "dft": "Plane-wave PAW DFT in VASP 6.6.1, with a cutoff of 500 eV, the Γ point alone, Gaussian smearing of 0.01 eV and a dipole correction. Each gas is one molecule in a box, at the same cutoff. The PAW datasets are VASP's Cl_h, Ge_d, H_GW, O_GW_new and Si, whose projectors are applied in real space on slabs. Structures were converged on r²SCAN+rVV10's own forces, to 0.03 eV/Å unless a doubt says otherwise, by our optimiser, in which a learned potential only chooses the next point. Each energy is then a single point from a fresh start, with its total moment held at a whole number. Where a closed shell on a slab had orbitals that polarise easily, or a narrow gap, a start with opposed moments was tried too, and a triplet if that won, if the gap was narrow or, in r²SCAN+rVV10, if one atom had filled and empty levels close together. A molecule with a small gap was tried at other total moments. Other methods began from r²SCAN+rVV10's moments, and on a slab kept an open shell's total. The lowest state is given, and that search can miss a lower one. The values in HSE06-D3(BJ), rev-vdW-DF2 and RPBE are such single points on r²SCAN+rVV10's structures, and not those methods' own minima or saddles. RPBE has no dispersion term, so can put a state that dispersion binds, as it does a large adsorbed molecule, far too high. Short launches in RPBE start each run, seed its spins, and print the charges of r²SCAN+rVV10's orbitals, which they then hold still. Their energies and forces, of which VASP can warn, aren't used. HSE06's exact exchange is on VASP's coarser grid (PRECFOCK = Fast), which by an estimate puts about 1% of such cases off by 0.02 to 0.05 eV, or over 10% of a small value.", "search": "Paths were searched with the potential PET-MAD (PET-MAD-S 1.6, learned from r²SCAN without spin), with D3(BJ) added. From 1 choice of reacting atoms it relaxed 163 poses with the bonds half made, tried to climb from 13 of them to saddles, and drove the bonds from 16 other starts, and found 17 paths, repeats included. 5 of the lowest paths were then tried in DFT. The record gives one that runs downhill from the gas if there is one, and otherwise the lowest, preferring those without side reactions. Each saddle has a negative curvature in DFT, and was followed down on both sides. A lower path, or another reaction altogether, may exist. Any barrier between the gas and the path's start wasn't searched for in DFT. Beside those counts, a second search from 28 new starts, with another learned potential, offered DFT one further path. The lowest product was also sought by a second search, from new starts. Adsorbed forms were then sought again, by 266 relaxations on PET-MAD, this time also keeping those in which a proton passes to a base. DFT relaxed none of the new forms. That further search for adsorbed forms also began on O atoms within 5.8 Å of the reacting atom, as it did in only a few like steps.", "clusters": "A value “on a cluster” is the slab's in HSE06-D3(BJ), plus the named method's less HSE06-D3(BJ)'s on H5ClGeO4, which is cut from each structure around the reacting atoms, with H on its 3 cut bonds. A gas is its own cluster. Those runs are PySCF's, all-electron and scalar-relativistic (X2C), with density fitting and no counterpoise correction. The functionals are in x2c-TZVPPall with added diffuse functions, and the VV10 and rVV10 terms are evaluated on densities that were converged without them. CCSD(T) is on restricted Hartree–Fock orbitals in x2c-TZVPPall, with a frozen core, and without the empty natural orbitals that MP2 and HSE06 hardly fill. MP2 adds those orbitals and the step to x2c-QZVPPall with diffuse functions, without extrapolating. Whatever the cluster leaves out, such as most of a molecule's binding by dispersion, stays the hybrid's. As a test of the cut, the change from r²SCAN+rVV10 to HSE06-D3(BJ) in the barrier differs by 0.01 eV between cluster and slab, or 3% of that value. In six steps of deposition, ωB97M-V's values on a cluster lay a mean 0.07 eV (6%) from its values on the whole slab in our DFT code, mostly binding more, and 0.19 eV (25%) for one adsorption.", "zero_point_terms": "They are harmonic, from the vibrations of 8 atoms at and around the reacting bonds, with all the others held. DFT's are from central differences of 0.03 Å, which soften the turning of an X–H, so that a free H₂'s or HF's reads up to about 200i cm⁻¹. "}, "known_errors": ["Where 17 saddles from the same search were set against experiments, mostly for small molecules on silicon and metals, r²SCAN+rVV10's energy from the gas was off by 0.38 eV on average (70% of their mean size), and too low in 16. Against seven measured activation energies of eliminations from silanes, halodisilanes and germanes in the gas, r²SCAN+rVV10 with zero-point terms was off by 0.18 eV on average (8%), and missed our mark on the changes between like reactions (0.28 eV off, or about 100% of their mean size). On those molecules ωB97M-V (7%) and CCSD(T) (5%) met our marks. The highest step of one atom's removal didn't predict the measured activation energies of eight whole etches of Si and SiO₂, and missed our mark. Three of those, all by halogens or their atoms, had a stage for which no path to a stable product was found, and the other five were off by 0.8 eV on average (about 80%). These checks, and any counts of repeated searches, are from calculations in our DFT code, another code. The quickest 26 of 28 steps that were searched afresh in both codes had the same sort of outcome, though in one a search found only a part of the path. Their r²SCAN+rVV10 barriers and other energies differed by a mean 0.018 eV (under 2%), and by at most 0.05 eV but for two reaction energies (0.13 and 0.28 eV), whose searches probably found different products. The other 2 weren't compared.", "In a random 44 steps with a whole barrier, a harder search from another seed moved that by a mean 0.04 eV (3%), and lowered no highest saddle by over 0.05 eV, but in two it found only a barrier 0.3 or 0.5 eV (5 or 48%) higher. Of eight with a partial or stray path, it lowered one by 1.05 eV (75% of those barriers' mean). Of 11 with no barrier, it gave a saddle in one. ", "Energies are electronic ones, extrapolated to no smearing, with no zero-point, thermal or entropy terms and no spin–orbit coupling. They hold for this slab and coverage, and the slab's size wasn't varied for this case.", "A lower adsorbed form may still lie nearby. "], "reacting_bonds": {"mechanism_searched": "The reacting Ge atom gains Cl, and the O atom from which it parts gains H.", "site_and_mechanism": "directly", "bonds_to_form": ["Ge81–Cl113", "O105–H114"], "bonds_to_break": ["Cl113–H114", "Ge81–O105"]}, "outcome": "Two saddles were found on the path.", "values": [{"quantity": "barrier", "definition": "The energy of saddle 1 less that of the path's start. It's the path's largest rise from a minimum to a later saddle.", "eV": {"r²SCAN+rVV10": 0.49, "CCSD(T) on a cluster": 0.73, "HSE06-D3(BJ)": 0.57, "rev-vdW-DF2": 0.49, "RPBE": 0.7, "ωB97M-V on a cluster": 0.57}, "agreement": "The slab's 3 methods with dispersion span 0.08 eV, or 16% of r²SCAN+rVV10's value.", "zero_point_term_to_add_eV": {"r²SCAN+rVV10": 0.05}}, {"quantity": "saddle's energy from the gas", "definition": "The energy of saddle 1 less that of the reactants apart. It's negative where the saddle lies below the gas's level.", "eV": {"r²SCAN+rVV10": 0.09, "CCSD(T) on a cluster": 0.4, "HSE06-D3(BJ)": 0.17, "rev-vdW-DF2": 0.12, "RPBE": 0.59, "ωB97M-V on a cluster": 0.23}, "agreement": "The slab's 3 methods with dispersion agree on the sign, and span 0.08 eV. RPBE, without dispersion, has the same sign as r²SCAN+rVV10.", "zero_point_term_to_add_eV": {"r²SCAN+rVV10": 0.11}}, {"quantity": "reverse barrier", "definition": "The energy of saddle 1 less that of the path's end. It's the largest such rise on the way back from the path's end.", "eV": {"r²SCAN+rVV10": 0.59, "CCSD(T) on a cluster": 0.85, "HSE06-D3(BJ)": 0.71, "rev-vdW-DF2": 0.57, "RPBE": 0.82, "ωB97M-V on a cluster": 0.73}, "agreement": "The slab's 3 methods with dispersion span 0.14 eV, or 24% of r²SCAN+rVV10's value.", "zero_point_term_to_add_eV": {"r²SCAN+rVV10": -0.02}}, {"quantity": "adsorption energy", "definition": "The energy of the path's start less that of the reactants apart. It's negative where the gas binds, before it reacts. Only places near the reacting sites were searched.", "eV": {"r²SCAN+rVV10": -0.4, "CCSD(T) on a cluster": -0.32, "HSE06-D3(BJ)": -0.4, "rev-vdW-DF2": -0.36, "RPBE": -0.11, "ωB97M-V on a cluster": -0.34}, "agreement": "The slab's 3 methods with dispersion agree on the sign, and span 0.04 eV, or 10% of r²SCAN+rVV10's value. RPBE, without dispersion, has the same sign as r²SCAN+rVV10.", "zero_point_term_to_add_eV": {"r²SCAN+rVV10": 0.06}}, {"quantity": "reaction energy", "definition": "The energy of the products apart less that of the reactants apart. It's negative where the step releases energy. The surface after was relaxed from this path's end, and may not be in its lowest form.", "eV": {"r²SCAN+rVV10": -0.11, "CCSD(T) on a cluster": -0.11, "HSE06-D3(BJ)": -0.19, "rev-vdW-DF2": -0.11, "RPBE": -0.19, "ωB97M-V on a cluster": -0.15}, "agreement": "The slab's 3 methods with dispersion agree on the sign, and span 0.08 eV, or 73% of r²SCAN+rVV10's value. RPBE, without dispersion, has the same sign as r²SCAN+rVV10.", "zero_point_term_to_add_eV": {"r²SCAN+rVV10": 0.04}}, {"quantity": "reaction energy to the lowest product found", "definition": "The same equation's energy, to the lowest product of a separate search over sites and conformers, which a learned potential proposed and DFT relaxed. No path to that product was calculated. This case's series take this value. Its route or site: directly. In it Ge81 is bonded to O85, O57, O78 and Cl113; Cl113 is bonded to Ge81.", "eV": {"r²SCAN+rVV10": -0.2, "HSE06-D3(BJ)": -0.28, "rev-vdW-DF2": -0.21, "RPBE": -0.24}, "agreement": "The slab's 3 methods with dispersion agree on the sign, and span 0.08 eV, or 40% of r²SCAN+rVV10's value. RPBE, without dispersion, has the same sign as r²SCAN+rVV10."}, {"quantity": "reaction energy before anything leaves", "definition": "The energy of the path's end less that of the reactants apart.", "eV": {"r²SCAN+rVV10": -0.5, "CCSD(T) on a cluster": -0.45, "HSE06-D3(BJ)": -0.54, "rev-vdW-DF2": -0.44, "RPBE": -0.23, "ωB97M-V on a cluster": -0.49}, "agreement": "The slab's 3 methods with dispersion agree on the sign, and span 0.10 eV, or 20% of r²SCAN+rVV10's value. RPBE, without dispersion, has the same sign as r²SCAN+rVV10.", "zero_point_term_to_add_eV": {"r²SCAN+rVV10": 0.13}}, {"quantity": "desorption energy of what leaves", "definition": "The energy of the products apart less that of the path's end. It includes the surface's relaxation afterwards, and no barrier to it was searched for.", "eV": {"r²SCAN+rVV10": 0.4, "CCSD(T) on a cluster": 0.34, "HSE06-D3(BJ)": 0.36, "rev-vdW-DF2": 0.33, "RPBE": 0.04, "ωB97M-V on a cluster": 0.35}, "agreement": "The slab's 3 methods with dispersion agree on the sign, and span 0.07 eV, or 18% of r²SCAN+rVV10's value. RPBE, without dispersion, has the same sign as r²SCAN+rVV10.", "zero_point_term_to_add_eV": {"r²SCAN+rVV10": -0.09}}], "rate_constants": {"about": "log₁₀ of rates in s⁻¹ over one saddle at one site, by harmonic transition-state theory. Each takes its method's energies, and r²SCAN+rVV10's quantum vibrations of the atoms that the zero-point terms cover, with those under 50 cm⁻¹ raised to that. The spread is that of the methods with dispersion. It isn't the whole error, since tunnelling, other paths, anharmonic motion and the other atoms' entropy are left out. None is given where a barrier is too low for the theory, or from a molecule that the method binds by under 3kT. They haven't been checked against measurements, and aren't rates of growth or etching.", "tables": [{"of": "From the gas over saddle 1. It's for a free site and an ideal gas at 1 Torr, and holds while adsorbed molecules mostly desorb again. None is given where they would mostly fill the site.", "rates": [{"celsius": 25, "log10_per_second": {"r²SCAN+rVV10": -0.9, "CCSD(T) on a cluster": -6.2, "HSE06-D3(BJ)": -2.2, "rev-vdW-DF2": -1.5, "RPBE": -9.3, "ωB97M-V on a cluster": -3.3}, "spread_in_decades": 5.3}, {"celsius": 250, "log10_per_second": {"r²SCAN+rVV10": 0.4, "CCSD(T) on a cluster": -2.7, "HSE06-D3(BJ)": -0.4, "rev-vdW-DF2": 0.0, "RPBE": -4.4, "ωB97M-V on a cluster": -1.0}, "spread_in_decades": 3.1}, {"celsius": 600, "log10_per_second": {"r²SCAN+rVV10": 1.1, "CCSD(T) on a cluster": -0.7, "HSE06-D3(BJ)": 0.6, "rev-vdW-DF2": 0.9, "RPBE": -1.8, "ωB97M-V on a cluster": 0.2}, "spread_in_decades": 1.8}]}, {"of": "From the path's start over saddle 1. The molecule can desorb instead, so this doesn't rank gases by how readily they react.", "rates": [{"celsius": 25, "log10_per_second": {"r²SCAN+rVV10": 3.0, "CCSD(T) on a cluster": -1.0, "HSE06-D3(BJ)": 1.6, "rev-vdW-DF2": 3.1, "RPBE": null, "ωB97M-V on a cluster": 1.7}, "spread_in_decades": 4.1}, {"celsius": 250, "log10_per_second": {"r²SCAN+rVV10": 6.9, "CCSD(T) on a cluster": 4.7, "HSE06-D3(BJ)": 6.1, "rev-vdW-DF2": 6.9, "RPBE": null, "ωB97M-V on a cluster": 6.1}, "spread_in_decades": 2.2}, {"celsius": 600, "log10_per_second": {"r²SCAN+rVV10": 8.9, "CCSD(T) on a cluster": 7.6, "HSE06-D3(BJ)": 8.5, "rev-vdW-DF2": 8.9, "RPBE": null, "ωB97M-V on a cluster": 8.5}, "spread_in_decades": 1.3}]}, {"of": "Backwards from the path's end over saddle 1. The molecule can desorb instead, so this doesn't rank gases by how readily they react.", "rates": [{"celsius": 25, "log10_per_second": {"r²SCAN+rVV10": 1.9, "CCSD(T) on a cluster": -2.5, "HSE06-D3(BJ)": -0.1, "rev-vdW-DF2": 2.4, "RPBE": null, "ωB97M-V on a cluster": -0.4}, "spread_in_decades": 4.9}, {"celsius": 250, "log10_per_second": {"r²SCAN+rVV10": 5.8, "CCSD(T) on a cluster": 3.3, "HSE06-D3(BJ)": 4.6, "rev-vdW-DF2": 6.1, "RPBE": null, "ωB97M-V on a cluster": 4.5}, "spread_in_decades": 2.8}, {"celsius": 600, "log10_per_second": {"r²SCAN+rVV10": 7.8, "CCSD(T) on a cluster": 6.3, "HSE06-D3(BJ)": 7.1, "rev-vdW-DF2": 8.0, "RPBE": null, "ωB97M-V on a cluster": 7.0}, "spread_in_decades": 1.7}]}]}, "notes": ["Where two minima follow each other on the path, the saddle between them wasn't located. They can differ in conformation or in bonding."], "states": {"about": "All of these are r²SCAN+rVV10's, unless a key names another method. An atom's number is its place in the cell, and a bonded neighbour is any atom within about 1.3 times the sum of the covalent radii, which at a saddle can be a mere contact. Energies count from the surface before the step, with any arriving gas far away. An imaginary wavenumber is from DFT's curvature along a direction that the optimiser's model gave, so its size is roughly a lower limit. Stiff vibrations are the harmonic ones above 1300 cm⁻¹, of the atoms around the reacting bonds alone. A slab's gap and edges are those of the whole thin slab at its k-points, surface states and underside included, so they aren't the material's own. Where a molecule has no bound empty level, its LUMO is a state of its box. The dipole is the whole cell's, and is positive where its positive end is on top. Bader's charges are from VASP's smooth valence density, in basins that critic2 found, and in tests lay up to 0.23 e from those of our DFT code (about 6% of Si's, and 10% of H's). ", "in_order": [{"state": "the surface before the step", "is": "a minimum", "lengths_Å": {"Ge81–O105": 1.75}, "stiff_vibrations_per_cm": [3663], "bonded_neighbours_Å": {"Ge81": "O85 1.74, O78 1.74, O57 1.74, O105 1.75", "O105": "H109 0.97, Ge81 1.75"}, "bader_charges_e": {"Ge81": 2.53, "O105": -1.27}, "gap_eV": {"r²SCAN+rVV10": 6.36, "HSE06-D3(BJ)": 7.52}, "band_edges_from_the_vacuum_eV": {"r²SCAN+rVV10": {"highest_filled": -8.34, "lowest_empty": -1.97}, "HSE06-D3(BJ)": {"highest_filled": -9.22, "lowest_empty": -1.7}}, "dipole_e_Å": -0.12}, {"state": "the arriving gas", "is": "a molecule of HCl", "lengths_Å": {"Cl113–H114": 1.28}, "stiff_vibrations_per_cm": [2979], "bonded_neighbours_Å": {"Cl113": "H114 1.28", "H114": "Cl113 1.28"}, "bader_charges_e": {"Cl113": -0.3, "H114": 0.3}, "homo_lumo_gap_eV": {"r²SCAN+rVV10": 7.79, "HSE06-D3(BJ)": 8.3}}, {"state": "the path's start", "is": "a minimum", "energy_eV": -0.4, "lengths_Å": {"Ge81–Cl113": 3.95, "O105–H114": 1.59, "Cl113–H114": 1.34, "Ge81–O105": 1.77}, "stiff_vibrations_per_cm": [2113, 3623], "bonded_neighbours_Å": {"Ge81": "O85 1.73, O57 1.74, O78 1.74, O105 1.77", "O105": "H109 0.97, Ge81 1.77", "Cl113": "H114 1.34", "H114": "Cl113 1.34"}, "bader_charges_e": {"Ge81": 2.54, "O105": -1.28, "Cl113": -0.46, "H114": 0.44, "sum over the atoms from the gas": -0.02}, "gap_eV": {"r²SCAN+rVV10": 6.22, "HSE06-D3(BJ)": 7.46}, "dipole_e_Å": -0.19}, {"state": "saddle 1", "is": "a saddle", "energy_eV": 0.09, "lengths_Å": {"Ge81–Cl113": 2.84, "O105–H114": 1.02, "Cl113–H114": 1.88, "Ge81–O105": 1.89}, "angles_deg": {"H114–Cl113–Ge81": 55, "O105–Ge81–Cl113": 66, "Cl113–H114–O105": 135, "Ge81–O105–H114": 103}, "stiff_vibrations_per_cm": [1474, 2789, 2931], "bonded_neighbours_Å": {"Ge81": "O78 1.72, O85 1.73, O57 1.76, O105 1.89", "O105": "H109 1.01, H114 1.02, Ge81 1.89", "Cl113": "none", "H114": "O105 1.02"}, "bader_charges_e": {"Ge81": 2.52, "O105": -1.31, "Cl113": -0.7, "H114": 0.67}, "gap_eV": {"r²SCAN+rVV10": 4.68, "HSE06-D3(BJ)": 5.71}, "dipole_e_Å": -0.28}, {"state": "intermediate 1", "is": "a minimum", "energy_eV": -0.19, "lengths_Å": {"Ge81–Cl113": 2.28, "O105–H114": 0.97, "Cl113–H114": 2.37, "Ge81–O105": 1.96}}, {"state": "intermediate 2", "is": "a minimum", "energy_eV": -0.22, "lengths_Å": {"Ge81–Cl113": 2.17, "O105–H114": 0.98, "Cl113–H114": 2.97, "Ge81–O105": 2.13}}, {"state": "saddle 2", "is": "a saddle", "energy_eV": -0.02, "lengths_Å": {"Ge81–Cl113": 2.12, "O105–H114": 0.96, "Cl113–H114": 2.96, "Ge81–O105": 3.11}, "angles_deg": {"H114–Cl113–Ge81": 82, "O105–Ge81–Cl113": 65, "Cl113–H114–O105": 79, "Ge81–O105–H114": 99}, "stiff_vibrations_per_cm": [1572, 3700, 3802], "bonded_neighbours_Å": {"Ge81": "O85 1.74, O57 1.74, O78 1.75, Cl113 2.12", "O105": "H109 0.96, H114 0.96", "Cl113": "Ge81 2.12", "H114": "O105 0.96"}, "bader_charges_e": {"Ge81": 2.42, "O105": -1.29, "Cl113": -0.51, "H114": 0.63}, "gap_eV": {"r²SCAN+rVV10": 4.86, "HSE06-D3(BJ)": 6.15}, "dipole_e_Å": 0.12}, {"state": "the path's end", "is": "a minimum", "energy_eV": -0.5, "lengths_Å": {"Ge81–Cl113": 2.1, "O105–H114": 0.96, "Cl113–H114": 3.19, "Ge81–O105": 5.03}, "stiff_vibrations_per_cm": [1642, 3706, 3799], "bonded_neighbours_Å": {"Ge81": "O85 1.73, O78 1.74, O57 1.74, Cl113 2.10", "O105": "H114 0.96, H109 0.97", "Cl113": "Ge81 2.10", "H114": "O105 0.96"}, "bader_charges_e": {"Ge81": 2.42, "O105": -1.31, "Cl113": -0.51, "H114": 0.64}, "gap_eV": {"r²SCAN+rVV10": 4.61, "HSE06-D3(BJ)": 5.95}, "dipole_e_Å": -0.17}, {"state": "the surface after the step", "is": "a minimum", "lengths_Å": {"Ge81–Cl113": 2.1}, "bonded_neighbours_Å": {"Ge81": "O85 1.73, O57 1.74, O78 1.74, Cl113 2.10", "Cl113": "Ge81 2.10"}, "bader_charges_e": {"Ge81": 2.41, "Cl113": -0.5}, "gap_eV": {"r²SCAN+rVV10": 6.13, "HSE06-D3(BJ)": 7.34}, "band_edges_from_the_vacuum_eV": {"r²SCAN+rVV10": {"highest_filled": -8.07, "lowest_empty": -1.94}, "HSE06-D3(BJ)": {"highest_filled": -8.98, "lowest_empty": -1.64}}, "dipole_e_Å": 0.0}, {"state": "the leaving gas", "is": "a molecule of H₂O", "lengths_Å": {"O105–H114": 0.96}, "stiff_vibrations_per_cm": [1636, 3781, 3885], "bonded_neighbours_Å": {"O105": "H114 0.96, H109 0.96", "H114": "O105 0.96"}, "bader_charges_e": {"O105": -1.24, "H114": 0.62}, "homo_lumo_gap_eV": {"r²SCAN+rVV10": 7.2, "HSE06-D3(BJ)": 7.96}}]}, "structures": {"about": "Positions in Å of the reacting groups and the atoms that hold them, with the vacuum along +z. The minima and saddles are r²SCAN+rVV10's. The slab is periodic in its plane, so two bonded atoms may be printed a cell apart.", "the path's start": "O57 5.17 11.06 11.52; O78 3.62 13.18 12.49; Ge81 5.07 12.26 12.77; O85 6.40 13.35 12.90; O105 4.89 11.43 14.32; H109 4.87 10.46 14.22; Cl113 2.86 12.69 16.02; H114 3.83 12.10 15.30", "saddle 1": "O57 5.17 11.10 11.56; O78 3.61 13.17 12.41; Ge81 5.01 12.26 12.86; O85 6.39 13.29 12.95; O105 5.20 10.94 14.21; H109 5.11 9.96 13.99; Cl113 3.69 12.91 15.29; H114 4.62 11.30 14.96", "saddle 2": "O57 5.29 11.30 11.68; O78 3.52 13.21 12.53; Ge81 5.06 12.48 12.94; O85 6.29 13.69 12.86; O105 3.77 9.81 13.91; H109 4.33 9.35 14.54; Cl113 5.12 12.16 15.03; H114 3.02 10.18 14.39", "the path's end": "O57 5.20 11.14 11.59; O78 3.60 13.23 12.47; Ge81 5.05 12.34 12.84; O85 6.38 13.45 12.90; O105 2.61 8.65 15.23; H109 3.52 8.58 14.91; Cl113 4.86 11.48 14.75; H114 2.33 9.54 15.00"}, "run_times": ["search for the step's paths with the learned potential PET-MAD and D3(BJ) (114 atoms): 4,052 s on 16 vCPUs (AMD EPYC).", "starts for a second search with the learned potential PET-MAD and D3(BJ) (114 atoms): 351 s on 8 vCPUs (AMD EPYC).", "searches for saddles and their ends with a learned potential, and not DFT (114 atoms): 74 s on one shared H100.", "single points on a second search's paths with the learned potential PET-MAD and D3(BJ) (114 atoms): 157 s on 4 vCPUs (AMD EPYC).", "search for the lowest product with the learned potential PET-MAD and D3(BJ) (114 atoms): 178 s on 16 vCPUs (Intel Xeon).", "first guesses at the step's saddles with the learned potential PET-MAD and D3(BJ) (114 atoms): 514 s on 16 vCPUs (AMD EPYC).", "relaxations with a learned potential, and not DFT (111 atoms): 26 s on one shared H100.", "checks of the proposed structures with the learned potential PET-MAD and D3(BJ) (114 atoms): 54 s on 8 vCPUs (AMD EPYC).", "search for adsorbed complexes with the learned potential PET-MAD and D3(BJ), 2 runs (114 atoms): 659 to 675 s each on 16 vCPUs (Intel Xeon).", "single points of a molecule or a capped cluster in HSE06-D3(BJ), ωB97M-V, r²SCAN+rVV10, in a triple-zeta basis, in PySCF, 8 runs (2 to 11 atoms): 6 to 87 s each on 8 vCPUs (AMD EPYC, Intel Xeon).", "CCSD(T) of a molecule or a capped cluster in a triple-zeta basis, with MP2 in a quadruple-zeta one, in PySCF, 4 runs (2 to 9 atoms): 7 to 102 s each on 8 vCPUs (AMD EPYC, Intel Xeon).", "CCSD(T) of a molecule or a capped cluster in a triple-zeta basis, with MP2 in a quadruple-zeta one, in PySCF, 4 runs (11 atoms): 154 to 198 s each on 16 vCPUs (Intel Xeon)."]}